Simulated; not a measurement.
{"formula": "Ba3Sr2Ti5O15", "space_group": "C2/m", "property": "the gap in a hybrid whose exact exchange follows the crystal's screening at every distance", "method": {"name": "a range-separated dielectric-dependent hybrid, starting from the crystal as relaxed in r²SCAN", "program": "dft", "run_in": "DD-RSH-CAM with spin–orbit coupling", "in_general": "DD-RSH-CAM (Chen et al., 2018, Phys. Rev. Materials 2, 073803) has full exact exchange at short range, and at long range a share 1/ε∞, by r²SCAN. Elements beyond Ni bring spin–orbit coupling, except beside some lanthanides. Zero-point motion is omitted. On 37 semiconductors without O or Cu, at measured cells, its mean error was 0.16 eV, and plain HSE06's 0.22. Many oxides' gaps are 0.5 to 1 eV too wide. The DFT code gives the permittivity, the screening and the levels. Our own scripts fit the range, and find the band edges, taking levels between the k-mesh's points from a like hybrid of shorter range.", "caveats": ["Where a band edge is made of d levels whose shell isn't full, DD-RSH-CAM's gap can be far too wide: by 1 to 3 eV in the monoxides from MnO to NiO (Liu et al., 2020, J. Phys.: Condens. Matter 32, 015502). In our tests it is 0.7 eV too wide in TiO₂, whose shell is empty, and in LiCoO₂, whose cobalt has no moment, it is 6.5 eV where HSE06 gives 4.2.", "The real crystal has Ba and Sr at random. This is an ordered model of it, in a supercell of five formula units, which isn't cubic."]}, "notes": ["The DFT code calculated the crystal as relaxed in r²SCAN, with no atom moved, and made its orbitals self-consistent in the dielectric-dependent hybrid DD-RSH-CAM. Here its share of exact exchange falls from 100% at short range to 17.0% at long range, and the rest is PBE's. The share is half way down when two electrons are 0.34 Å apart.", "Where a band edge is made of d levels whose shell isn't full, DD-RSH-CAM's gap can be far too wide: by 1 to 3 eV in the monoxides from MnO to NiO (Liu et al., 2020, J. Phys.: Condens. Matter 32, 015502). In our tests it is 0.7 eV too wide in TiO₂, whose shell is empty, and in LiCoO₂, whose cobalt has no moment, it is 6.5 eV where HSE06 gives 4.2."], "values": {"band_gap_by_DD-RSH-CAM_in_eV": 4.11, "excess_of_the_least_direct_gap_over_the_band_gap_by_DD-RSH-CAM_in_eV": 0.13, "electronic_permittivity_by_r²SCAN": 5.89, "inverse_range_of_the_screening_in_Å⁻¹": 1.42}, "structure": {"cell": {"a": 16.79, "b": 5.602, "c": 6.861, "beta": 105.8}, "sites": [["Ba", "2a", 0, 0, 0], ["Ba", "4i", 0.4002, 0, 0.6016], ["Sr", "4i", 0.1997, 0, 0.8006], ["Ti", "2c", 0, 0, 0.5], ["Ti", "4i", 0.2011, 0, 0.2999], ["Ti", "4i", 0.3978, 0, 0.0995], ["O", "2b", 0, 0.5, 0], ["O", "4f", 0.25, 0.25, 0.5], ["O", "4i", 0.1006, 0, 0.3996], ["O", "4i", 0.2994, 0, 0.1989], ["O", "8j", 0.0523, 0.2475, 0.7002], ["O", "8j", 0.1533, 0.2504, 0.0971]], "relaxed_in": "r²SCAN", "starting_structure": "a guess, made by putting Sr on some of the Ba sites of a supercell of BaTiO3"}, "notes_on_the_results": {"notes": ["The share at long range is the inverse of the electronic permittivity, which by perturbation theory in r²SCAN is 5.89, the mean of the principal values 5.88, 5.89 and 5.89.", "The inverse range, μ = 1.42 Å⁻¹, is fitted to the screening, as calculated at 1304 wavevectors in the random-phase approximation on r²SCAN's bands.", "Band gap in DD-RSH-CAM, with spin–orbit coupling: 4.11 eV, indirect, from the zone-boundary point k = (1, 0, −0.5) to Γ. The least direct gap is 4.25 eV, at a point near k = (0.1, 0.06, 0.11). Without the coupling the band gap is 4.13 eV. The change that the coupling makes was found on a coarser k-mesh. Here k is in the reciprocal axes of the conventional cell."]}, "run_times": {"this_calculation": ["r²SCAN DFPT permittivity and Born charges with their ground state (25 atoms, 60 k-points, further k-points of its own for the field's response): 89 s on 16 vCPUs (AMD EPYC).", "RPA@r²SCAN dielectric matrix at one q-point with its ground state (25 atoms, 4 k-points, 1,295 empty bands, 150 eV screening cutoff): 31 s on 16 vCPUs (AMD EPYC).", "DD-RSH-CAM single point, 2 runs (25 atoms): 37 s (16 k-points) and 1.8 min (36 k-points) on 16 vCPUs (AMD EPYC).", "DD-RSH-CAM's screened stand-in single point with band energies, 2 runs (25 atoms, bands at 10 k-points): 2.4 min (16 k-points) and 3.5 min (36 k-points) on 16 vCPUs (AMD EPYC).", "r²SCAN+SOC single point with band energies (25 atoms, 24 k-points, with a search for the band edges over many further k-points): 50 s on 16 vCPUs (AMD EPYC).", "DD-RSH-CAM+SOC single point (25 atoms, 16 k-points): 7.0 min on 16 vCPUs (AMD EPYC).", "DD-RSH-CAM's screened stand-in+SOC single point with band energies (25 atoms, 16 k-points, bands at 2 k-points): 4.7 min on 32 vCPUs (AMD EPYC).", "Together these used 7.3 vCPU-hours."]}}